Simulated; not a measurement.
{"series": "Knocking atoms off bare Mo(100), then modified (added N: 8 in the cell, or 10.1 per nm²), along the normal", "what_changes": "the kicked atoms", "about": "These values are gathered from the members' own records, and the series may have further members that aren't given here. A pair of members is compared in the methods that have both. The methods disagree on it if two put it in opposite orders, each by more than any stated margin, and it's otherwise too close to tell if one is within that margin. Signs are counted likewise. A percentage is null where the mean size is within the margin. Agreement between methods doesn't show that they're right.", "quantities": [{"quantity": "the least kick that takes it off, in eV", "methods_and_checks": ["Molecular dynamics in r²SCAN in VASP, on few k-points, with each threshold found to within 3%. Where surfaces are compared, each has one site, chosen for its few bonds to the host, and beside a foreign atom if any is. It needn't be the easiest site. A group's atoms all get the same velocity, and the threshold for a recoil of just one of them could be quite different. A sample was searched again in other functionals. Three thresholds in r²SCAN were checked against electron-beam damage. A threshold's largest part is the energy to free an atom, which was checked by 24 elements' cohesive energies, without zero-point or spin–orbit terms. In r²SCAN those are a mean of 0.36 eV (6%) off, and the differences between elements 0.51 eV (25%), of which 94% have the right sign. The three thresholds meet the marks that were set beforehand, but those differences miss theirs, of 20%, so a comparison between elemental solids is rough."], "members": [{"member": "Mo from atom 32, with 13 bonds to Mo and N", "note": "Its own record lists doubts.", "r²SCAN": 7.4}, {"member": "N from atom 36, with 5 bonds to Mo", "r²SCAN": 7.77}]}, {"quantity": "the frozen removal energy, in eV", "methods_and_checks": ["In VASP, on few k-points. The energy to take the kicked atoms far away with every atom frozen, theirs and the slab's, as single points on the r²SCAN structure. The slab and the free atoms are each neutral, and each the lowest that a few starting spins led to. The other methods start from r²SCAN's electronic states, and only rVV10 has long-range dispersion. Nothing relaxes, so it's more than a desorption energy. It can't be measured."], "members": [{"member": "Mo from atom 32, with 13 bonds to Mo and N", "note": "Its own record lists doubts.", "r²SCAN": 7.6, "r²SCAN+rVV10": 8.02, "PBEsol": 9.31, "RPBE": 7.22}, {"member": "N from atom 36, with 5 bonds to Mo", "r²SCAN": 7.36, "r²SCAN+rVV10": 7.49, "PBEsol": 8.16, "RPBE": 7.03}], "agreement": {"margin": 0.1, "all methods": {"on_each_member's_sign": {"agree": 2, "disagree": 0}, "on_each_pair's_order": {"agree": 1, "disagree": 0}}, "r²SCAN+rVV10 against r²SCAN": {"on_each_member's_sign": {"agree": 2, "disagree": 0}, "on_each_pair's_order": {"agree": 1, "disagree": 0}, "mean_difference": 0.275, "mean_absolute_difference_as_percent_of_the_mean_size": 3.7, "mean_absolute_difference_in_changes_between_members_as_percent_of_their_mean_size": 120.8}, "PBEsol against r²SCAN": {"on_each_member's_sign": {"agree": 2, "disagree": 0}, "on_each_pair's_order": {"agree": 1, "disagree": 0}, "mean_difference": 1.26, "mean_absolute_difference_as_percent_of_the_mean_size": 16.8, "mean_absolute_difference_in_changes_between_members_as_percent_of_their_mean_size": 379.2}, "RPBE against r²SCAN": {"on_each_member's_sign": {"agree": 2, "disagree": 0}, "on_each_pair's_order": {"agree": 1, "disagree": 0}, "mean_difference": -0.355, "mean_absolute_difference_as_percent_of_the_mean_size": 4.7, "mean_absolute_difference_in_changes_between_members_as_percent_of_their_mean_size": 20.8}}}]}